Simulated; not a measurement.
{"formula": "CoSn3", "space_group": "Cmce", "property": "phonon spectrum", "method": {"name": "harmonic phonons by finite displacements in r²SCAN", "program": "Our DFT code for the forces and phonopy 4.13 for the interpolation, with our own scripts for the force constants and sums", "known_error": "In our tests of r²SCAN, 11 of 136 crystals with a measured structure had an imaginary mode, and in 7 crystals whose lowest mode was at 20i to 73i cm⁻¹, VASP's lay within 9 cm⁻¹ of it."}, "notes": ["The force constants are from frozen waves at 6 distinct wavevectors, on a superlattice that is at least 12 Å across.", "The k-mesh stands for a supercell 38 Å across, and not the 48 or more that we aim at in a metal, to keep within our limits on one calculation's memory and time. The softest waves were calculated again with more k-points.", "The electrons are smeared by 0.15 eV, which weakens any anomaly that comes from the Fermi surface.", "The zone's boundary is listed only where a wave doubles the cell.", "The k-points can move a metal's low modes far: in our tests a denser mesh raised one by half in one metal, and made a large imaginary one real in another.", "The spectrum is that of this magnetic state, and weak moments that the real metal lacks could hide an instability.", "The dispersion's lines are in the reciprocal axes of the conventional cell, and run from Γ up to the wave that doubles the primitive cell. A point with * is interpolated, which is least sure for the lowest branches, and can make a real mode imaginary.", "A negative frequency is an imaginary one.", "Wavevectors q are in the reciprocal axes of the conventional cell.", "The values leave out spin–orbit coupling.", "The remaining notes are on the crystal's structure and ground state.", "r²SCAN puts the magnetic metals Cr, Fe and Co too low in energy beside many of their compounds, so one that has been made can seem unstable, most of all where that element is among its competing phases. r²SCAN puts grey tin, the reference for Sn, about 0.1 eV per atom too far below white tin, the metal (against the real difference in Mehl et al., arXiv:2010.07168). So a metal's formation energy can be about 0.1 eV too high for each Sn atom, as our fit to measured intermetallics also finds, with a wide scatter. That changes its energy above the hull only where elemental Sn is a competing phase.", "r²SCAN can give a metal moments that are too large, or that the real one lacks, and can choose the wrong order."], "caution": "Some of these results are doubtful; see the notes after them.", "values": {"has_imaginary_modes": true, "most_imaginary_frequency_cm-1": -13, "most_imaginary_at": "Γ", "highest_frequency_cm-1": 206, "optical_frequencies_at_gamma_cm-1": [-13, 30, 41, 42, 56, 67, 67, 70, 84, 84, 85, 94, 99, 103, 103, 104, 104, 106, 110, 115, 118, 123, 125, 125, 132, 137, 138, 143, 143, 146, 148, 154, 164, 166, 168, 169, 182, 183, 185, 186, 192, 194, 196, 200, 206], "frequencies_at_zone_boundary_cm-1": {"q = (1, 0, 0)": [-13, 14, 30, 31, 39, 40, 55, 65, 67, 68, 76, 83, 88, 88, 88, 89, 95, 96, 98, 102, 107, 111, 112, 117, 118, 123, 125, 130, 131, 137, 140, 141, 147, 157, 160, 168, 168, 170, 180, 181, 184, 185, 185, 190, 194, 196, 199, 205], "q = (1/2, 1/2, 0)": [37, 37, 41, 41, 61, 61, 70, 70, 81, 81, 84, 84, 92, 92, 100, 100, 101, 101, 108, 108, 110, 110, 112, 112, 119, 119, 124, 124, 132, 132, 142, 142, 142, 142, 167, 167, 173, 173, 175, 175, 184, 184, 186, 186, 202, 202, 203, 203], "q = (1, 0, 1/2)": [37, 37, 39, 39, 66, 66, 72, 72, 74, 74, 85, 85, 87, 87, 100, 100, 105, 105, 107, 107, 112, 112, 115, 115, 116, 116, 121, 121, 130, 130, 140, 140, 146, 146, 172, 172, 172, 172, 174, 174, 184, 184, 187, 187, 199, 199, 203, 203], "q = (0, 0, 1/2)": [38, 38, 39, 39, 50, 50, 74, 74, 75, 75, 90, 90, 93, 93, 97, 97, 100, 100, 109, 109, 111, 111, 114, 114, 118, 118, 119, 119, 135, 135, 142, 142, 149, 149, 156, 156, 173, 173, 178, 178, 181, 181, 188, 188, 200, 200, 205, 205], "q = (1/2, 1/2, 1/2)": [60, 60, 66, 66, 70, 70, 73, 73, 77, 77, 88, 88, 90, 90, 91, 91, 93, 93, 103, 103, 111, 111, 120, 120, 123, 123, 130, 130, 134, 134, 144, 144, 147, 147, 164, 164, 170, 170, 170, 170, 188, 188, 194, 194, 199, 199, 205, 205]}, "dispersion_cm-1": {"(ζ, 0, 0)": {"ζ = 0": [-13, 0, 0, 0, 30, 41, 42, 56, 67, 67, 70, 84, 84, 85, 94, 99, 103, 103, 104, 104, 106, 110, 115, 118, 123, 125, 125, 132, 137, 138, 143, 143, 146, 148, 154, 164, 166, 167, 169, 182, 183, 185, 186, 192, 194, 196, 200, 206], "ζ = 1/2*": [-13, 15, 20, 20, 41, 42, 48, 58, 58, 69, 80, 80, 83, 85, 87, 97, 99, 101, 103, 108, 109, 109, 115, 118, 123, 124, 125, 126, 127, 141, 142, 143, 147, 150, 160, 167, 168, 169, 171, 181, 183, 185, 186, 191, 194, 196, 200, 205], "ζ = 1": [-13, 14, 30, 31, 39, 40, 55, 65, 67, 68, 76, 83, 88, 88, 88, 89, 95, 96, 98, 102, 107, 111, 112, 117, 118, 123, 125, 130, 131, 137, 140, 141, 147, 157, 160, 168, 168, 170, 180, 181, 184, 185, 185, 190, 194, 196, 199, 205]}, "(0, ζ, 0)": {"ζ = 0": [-13, 0, 0, 0, 30, 41, 42, 56, 67, 67, 70, 84, 84, 85, 94, 99, 103, 103, 104, 104, 106, 110, 115, 118, 123, 125, 125, 132, 137, 138, 143, 143, 146, 148, 154, 164, 166, 167, 169, 182, 183, 185, 186, 192, 194, 196, 200, 206], "ζ = 1/2*": [35, 37, 40, 47, 48, 68, 70, 73, 78, 83, 83, 86, 91, 93, 97, 100, 101, 103, 108, 109, 109, 111, 112, 114, 117, 118, 122, 123, 130, 137, 138, 142, 145, 149, 155, 172, 173, 174, 174, 176, 184, 185, 185, 186, 200, 202, 204, 204], "ζ = 1": [-13, 14, 30, 31, 39, 40, 55, 65, 67, 68, 76, 83, 88, 88, 88, 89, 95, 96, 98, 102, 107, 111, 112, 117, 118, 123, 125, 130, 131, 137, 140, 141, 147, 157, 160, 168, 168, 170, 180, 181, 184, 185, 185, 190, 194, 196, 199, 205]}, "(0, 0, ζ)": {"ζ = 0": [-13, 0, 0, 0, 30, 41, 42, 56, 67, 67, 70, 84, 84, 85, 94, 99, 103, 103, 104, 104, 106, 110, 115, 118, 123, 125, 125, 132, 137, 138, 143, 143, 146, 148, 154, 164, 166, 167, 169, 182, 183, 185, 186, 192, 194, 196, 200, 206], "ζ = 1/4*": [24, 28, 28, 36, 41, 56, 59, 63, 68, 69, 72, 86, 89, 89, 96, 100, 102, 102, 103, 106, 108, 112, 115, 116, 120, 121, 123, 134, 136, 136, 143, 144, 145, 148, 153, 161, 168, 173, 173, 183, 183, 184, 185, 189, 194, 201, 203, 205], "ζ = 1/2": [38, 38, 39, 39, 50, 50, 74, 74, 75, 75, 90, 90, 93, 93, 97, 97, 100, 100, 109, 109, 111, 111, 114, 114, 118, 118, 119, 119, 135, 135, 142, 142, 149, 149, 156, 156, 173, 173, 178, 178, 181, 181, 188, 188, 200, 200, 205, 205]}}, "density_of_states": {"bin_width_cm-1": 20, "percent_of_modes": [0, 3, 7, 11, 14, 16, 12, 8, 11, 12, 5], "percent_imaginary": 0.1}, "mean_frequency_cm-1": null, "zero_point_energy_meV_per_atom": null, "vibrational_entropy_J_per_K_mol_atoms": null, "isochoric_heat_capacity_J_per_K_mol_atoms": null}, "structure": {"cell": {"a": 17.213, "b": 6.259, "c": 6.277}, "sites": [["Co", "8d", 0.0789, 0, 0], ["Sn", "8f", 0, 0.162, 0.3386], ["Sn", "16g", 0.1652, 0.2036, 0.7046]], "relaxed_in": "r²SCAN", "starting_structure": "a calculated one from the Materials Project"}, "ground_state": {"method": "r²SCAN", "program": "our DFT code", "energy_above_hull_meV_per_atom": 92, "magnetic_order": "antiferromagnetic"}, "notes_on_the_results": {"notes": ["There are imaginary modes at 2 of the 6 wavevectors that were calculated. The lowest calculated mode is 13i cm⁻¹ at Γ. It has 100% of its kinetic energy on Sn. Sn moves furthest. So in r²SCAN the crystal would distort at 0 K, but that functional can invent such a mode in a magnetic metal. In our test it gave a stable ferromagnet (hcp Co) a mode of about 250i cm⁻¹ in two codes, where PBEsol has a real one at 266 cm⁻¹.", "The sums over the modes don't count as values, since they need every mode to be real. With every imaginary mode taken as a real one of the same size, the sums over the zone give a mean frequency of 122 cm⁻¹, a zero-point energy of 22.8 meV per atom, and at 298 K an entropy of 40.9 and a heat capacity of 24.1 J/(K·mol of atoms).", "The forces are those of its calculated antiferromagnetic order at 0 K."]}, "run_times": {"this_property": ["Our DFT code, r²SCAN single point, 82 runs (spin-polarised): from 67 s (32 atoms, 128 k-points) to 6.3 min (64 atoms, 48 k-points) on 16 vCPUs, summing to 5.0 h.", "phonopy, phonon spectrum and thermal properties from given force constants (16 atoms): 2 s on 4 vCPUs (AMD EPYC).", "phonopy, phonon density of states from given force constants (16 atoms): 2 s on 4 vCPUs (AMD EPYC).", "phonopy, phonon dispersion from given force constants (16 atoms): 2 s on 4 vCPUs (AMD EPYC).", "Together these used 80 vCPU-hours."]}}